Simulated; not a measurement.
{"formula": "NaTcO(PO4)", "space_group": "C2/c", "property": "relaxed structure and formation energy", "method": {"name": "r²SCAN", "program": "dft", "known_error": "On oxides and halides in our tests, it missed measured formation enthalpies by 0.07 eV per atom and volumes by 1% on average. Its competing phases and elements may have used any of our builds. Put on one zero, their energies agreed within 0.13 meV per atom in nine of ten, but about one magnetic run in fifty ended in another state."}, "notes": ["A learned potential took the relaxation's first steps, and DFT finished it. No distortion of lower symmetry was looked for, except any that an order of spins or orbitals brings, so the crystal may be unstable against one.", "The hull is built from a list of measured and predicted phases of these elements, in the same method. Most of those were relaxed by a learned potential and then loosely by DFT, which in a few left the potential's cell as it was.", "In our tests the cohesive energies of 22 transition metals missed by 0.4 eV per atom on average, and a compound carries its elements' errors in proportion.", "The density takes Tc's mass number as 98.", "A label such as O1 counts that element's sites, in the structure's order.", "The formation energy is relative to bcc Na, hcp Tc, black P (measured enthalpies usually start from red P or else from white P, which lies higher) and O₂ molecules.", "Our list of phases has no other structure of this formula, so none was compared.", "Technetium has no stable isotope, so this crystal is radioactive.", "Its gap is called direct or indirect in the zone of the magnetic cell, which is twice as large as the crystal's primitive cell and folds its bands.", "r²SCAN can choose the wrong magnetic order, or give one to a crystal that really has none."], "caution": "Some of these results are doubtful; see the notes after them.", "structure": {"cell": {"a": 6.649, "b": 8.542, "c": 7.2, "beta": 115.46}, "sites": [["Na", "4e", 0, 0.3309, 0.25], ["Tc", "4a", 0, 0, 0], ["P", "4e", 0, 0.682, 0.25], ["O", "4e", 0, 0.0698, 0.25], ["O", "8f", 0.1019, 0.2166, 0.6339], ["O", "8f", 0.1776, 0.427, 0.9051]], "relaxed_in": "r²SCAN", "before_relaxation": {"source": "a calculated one from the Alexandria database", "space_group": "C2/c", "cell": {"a": 6.744, "b": 8.645, "c": 7.242, "beta": 115.21}, "sites": [["Na", "4e", 0, 0.3277, 0.25], ["Tc", "4a", 0, 0, 0], ["P", "4e", 0, 0.6802, 0.25], ["O", "4e", 0, 0.0562, 0.25], ["O", "8f", 0.1002, 0.2198, 0.6308], ["O", "8f", 0.1771, 0.4292, 0.902]]}}, "values": {"formation_energy_eV_per_atom": -2.147, "energy_above_hull_meV_per_atom": 0, "cohesive_energy_eV_per_atom": 5.26, "band_gap_eV": 1.24, "gap_is_direct": false, "least_direct_gap_eV": 1.28, "density_g_per_cm3": 4.17, "volume_Å3_per_atom": 11.54, "magnetic_order": "antiferromagnetic", "kind_of_order_is_decided_in_this_method": true, "net_moment_μB_per_formula_unit": 0.0, "dimensions_of_bonding": 3, "is_polar": false, "nearest_neighbours_Å": {"P–O": 1.54, "Tc–O": 1.9, "Na–O": 2.23}, "neighbours": {"Na": "7 O at 2.23 to 2.73 Å", "Tc": "6 O (2 at 1.90, 2 at 2.05 and 2 at 2.06 Å) [TcO₆ octahedron]", "P": "4 O (2 at 1.54 and 2 at 1.55 Å)", "O1": "2 Tc at 1.90 Å (143° apart) and 1 Na at 2.23 Å", "O2": "1 P at 1.55 Å, 1 Tc at 2.06 Å (P–O–Tc 129°) and 2 Na at 2.44 and 2.73 Å", "O3": "1 P at 1.54 Å, 1 Tc at 2.05 Å (P–O–Tc 142°) and 1 Na at 2.41 Å"}, "shortest_distances_of_other_pairs_Å": {"Na–P": 3.0, "Na–Tc": 3.35, "Tc–Tc": 3.6, "Na–Na": 3.95}, "lowest_mixture_of_other_formulas": [{"formula": "NaPO3", "space_group": "P-1", "share_of_atoms": 0.625, "formation_energy_eV_per_atom": -2.407, "structure_is_from": "the Materials Project"}, {"formula": "TcO2", "space_group": "P2_1/c", "share_of_atoms": 0.375, "formation_energy_eV_per_atom": -1.667, "structure_is_from": "the Materials Project"}], "energy_above_that_mixture_meV_per_atom": -17}, "notes_on_the_results": {"notes": ["Through its 7 O, Na shares edges with 2 Na, 4 Tc and 1 P, and corners with 4 P. Through its 6 O, Tc shares edges with 4 Na, and corners with 2 Tc (Tc–O–Tc 143°) and 4 P. Through its 4 O, P shares an edge with 1 Na, and corners with 4 Na and 4 Tc.", "The relaxed crystal is itself among the listed phases, one from our own calculations.", "Without a U, the gap in r²SCAN of a compound with moments on an open d shell can be several times too narrow."]}, "run_times": {"relaxation_and_ground_state": ["The learned potential PET-MAD, first guess at the structure, which DFT may not use (16 atoms): 8 s on 4 vCPUs (Intel Xeon).", "r²SCAN single point, 3 runs (16 atoms): from 12 s (48 k-points, spin-polarised) to 18 s (180 k-points, light settings) on 4 vCPUs (Intel Xeon), summing to 44 s.", "r²SCAN single point, 27 runs (spin-polarised): from 8 s (32 atoms, 72 k-points, light settings) to 46 s (64 atoms, 48 k-points, light settings) on 16 vCPUs, summing to 8.9 min.", "r²SCAN relaxation, 10 runs (spin-polarised): from 15 s (32 atoms, 24 k-points, 6 steps) to 53 s (32 atoms, 64 k-points, 6 steps) on 16 vCPUs (Intel Xeon), summing to 6.0 min.", "r²SCAN single point with band energies, 3 runs (32 atoms, 120 k-points, spin-polarised): from 16 s (bands at 15 k-points) to 44 s (bands at 77 k-points) on 16 vCPUs, summing to 91 s.", "Together these used 4.5 vCPU-hours."]}}